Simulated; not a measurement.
{"material": "amorphous AlN", "defect": "Ti in place of Al", "method": "These results are calculated by density functional theory, in the hybrid HSE06 unless a key names another functional. The film is modelled by 6 periodic cells, with no surface, which were chosen from 12 for a low energy and a wide gap. First the learned potential PET-MAD-S 1.6 quenched them from the melt at about 100 K/ps, with springs to keep hot anions from pairing. r²SCAN then aged each by keeping whichever of over 100 local disturbances lowered it, and r²SCAN+rVV10 relaxed it to zero stress. Plain r²SCAN then relaxed its atoms once more. Each site is a random Al atom of a cell. The film only relaxes about the defect, and isn't melted or annealed with it, so an impurity that was there during growth may be bonded otherwise. Our plane-wave PAW DFT code relaxed each charge at fixed volume and spin, first in r²SCAN (500 eV) from distorted starts and from the neighbouring charges' structures, and then in HSE06 (450 eV) from the best of those, at the k-point (¼, ¼, ¼), with Γ too for the band edges. Spin–orbit coupling and zero-point motion are left out. Charged cells have Kumagai and Oba's correction, and vertical levels that of Gake et al., both in our own code, with the film's dielectric constants from perturbation theory in r²SCAN, at Γ in one to three of its cells. A carrier that is trapped away from the defect gets a point charge of its own, even in a neutral cell. With a distant carrier the correction is rough, and can be off by more than the error stated below.", "known_error": "In our tests, mostly on vacancies, H and main-group guests in oxides and nitrides, a site's thermodynamic level in HSE06 moved by 0.05 eV in VASP at the same structures (root mean square), by 0.2 in a cell four times as large, and by 0.2 with 60% more starts, which moved a mean of six sites by 0.1. Most hardly moved, and a few by 1 eV or more. Those starts moved HSE06's vertical levels by 0.4 eV, and formation energies in both HSE06 and r²SCAN by 0.2, apart from two sites in Si₃N₄. Where we compared them, HSE06's gaps of such cells lay from about 1.5 eV under measured ones (SiO₂ and AlN) to about 1 over (Nb₂O₅), so whether a level near an edge is in a real film's gap isn't settled.", "check_against_measurements": "We found no measured level of an identified defect in an amorphous nitride. In HSE06, eleven vertical levels in amorphous oxides were 0.9 eV from measured absorption, photoemission and detrapping energies (root mean square), which misses our bar of 0.6, though an absorption also has the attraction that these leave out. The error in a change was 1.2 eV, against 2.1 for predicting none. HSE06's thermodynamic levels in two silicate glasses failed against redox potentials in melts: under 80% of pairs were in order, and changes were worse than predicting none. A melt compensates each charge and these cells don't, and the errors follow the defect's charge, by about 1 eV for each unit.", "definitions": "A level is the Fermi level at which two relaxed charges are equal in energy, whatever barrier lies between them. A vertical level keeps the atoms of its first charge, and has no attraction between electron and hole. Each method's edges are its own highest filled and lowest empty levels of the same cell with nothing added. They can be tail states, and they and the film's own traps can lie on the miscoordinated atoms that a fast quench leaves. U is the level at which a charge gains an electron less that at which it loses one. It is given only at sites where every carrier is on or beside the defect, and the spin on the Ti changes in both steps with no bond between anions made or broken, so its mean needn't be the difference of the mean levels. A carrier counts as spread if under about half of it lies in a sphere of 15 atoms' volume. So small a cell can't hold a shallow, hydrogen-like state. A state with no unpaired electron is spin-restricted. Each method has its own state of each charge, which is the lowest that it found, except that one with a spread carrier has to be 0.7 eV lower to count, and one with a carrier trapped elsewhere 0.5 eV. Charges that weren't tried can be lower, as the film itself can trap further carriers. A bond is any contact within 0.45 Å of the covalent radii's sum that no third atom bridges at over 80°. But two cations, or two anions, that have two N or O neighbours in common count as bonded only if they share a filled orbital near the gap. Formation energies have the Fermi level at the method's own valence edge, and exchange atoms with ω-Ti and fcc Al. They leave out what the glass itself gained, where undoing the defect shows a gain. If the Ti held all the change, its formal valence would be the charge plus 3. An atom's spin or share is that in its Voronoi cell. Where a state lists contacts between the film's cations, two that have an N or O neighbour in common appear only if they share a filled orbital near the gap. A real bond can be missing from that list.", "charges_tried": ["+1", "0", "−1"], "site": "2 of 6", "place_angstrom": [4.03, 9.53, 5.79], "bonds_of_the_Al_that_was_there_in_r2scan": "N at 1.84, N at 1.88, N at 1.92, N at 1.95 Å", "the_host_cells_atoms_by_number_of_bonds_in_r2scan": {"Al": {"4": 53, "5": 1}, "N": {"3": 3, "4": 47, "5": 4}}, "structure_before_relaxing_made_from_the_r2scan_host": {"lattice_angstrom": [[10.742, 0.172, 0.075], [0.171, 10.471, 0.019], [0.075, 0.019, 10.5]], "positions_angstrom": {"Al1": [9.69, 9.72, 7.01], "Al2": [7.96, 9.55, 8.85], "Al3": [1.44, 8.72, 1.85], "Al4": [10.16, 3.33, 4.6], "Al5": [1.28, 1.57, 2.38], "Al6": [2.78, 4.2, 3.59], "Al7": [6.83, 9.28, 5.99], "Al8": [10.4, 0.65, 5.07], "Al9": [3.72, 4.51, 6.25], "Al10": [6.94, 7.58, 0.32], "Al11": [4.84, 2.05, 5.24], "Al12": [8.0, 5.12, 9.97], "Al13": [9.15, 7.67, 5.15], "Al14": [3.3, 7.26, 6.69], "Al15": [6.4, 3.87, 7.47], "Al16": [8.23, 5.8, 2.76], "Al17": [6.17, 9.57, 2.76], "Al18": [10.28, 2.61, 10.4], "Al19": [5.05, 0.64, 0.09], "Al20": [1.23, 2.84, 7.43], "Al21": [0.98, 8.17, 5.29], "Al22": [10.29, 7.04, 7.98], "Al23": [7.89, 0.33, 0.85], "Al24": [9.66, 4.16, 7.92], "Al25": [7.35, 6.65, 7.87], "Al26": [6.03, 6.6, 5.17], "Al27": [0.75, 3.98, 2.06], "Al28": [9.0, 8.18, 1.91], "Al29": [2.38, 1.64, 5.2], "Al30": [8.74, 3.0, 1.98], "Al31": [2.7, 0.1, 10.37], "Al32": [10.61, 9.78, 9.91], "Al33": [7.98, 2.14, 9.49], "Al34": [5.94, 2.25, 2.35], "Al35": [1.61, 10.34, 7.5], "Al36": [5.25, 5.43, 2.08], "Al37": [3.67, 3.27, 0.72], "Al38": [10.5, 6.81, 0.25], "Al39": [5.08, 8.67, 8.66], "Al40": [6.81, 4.18, 4.36], "Al41": [0.39, 6.34, 3.15], "Al42": [6.09, 0.75, 7.74], "Al43": [3.8, 10.45, 2.84], "Al44": [4.26, 8.19, 0.99], "Al45": [1.86, 4.78, 9.13], "Al46": [0.87, 5.23, 5.67], "Al47": [8.82, 1.64, 6.78], "Al48": [7.56, 1.15, 4.05], "Al49": [3.49, 7.35, 3.75], "Al50": [2.53, 5.95, 1.22], "Al51": [3.65, 2.29, 8.17], "Al52": [4.74, 5.85, 9.6], "Al53": [2.29, 7.85, 9.4], "N54": [0.79, 4.61, 3.87], "N55": [3.53, 5.72, 2.81], "N56": [0.39, 3.41, 9.02], "N57": [9.34, 7.14, 3.39], "N58": [7.48, 7.48, 6.11], "N59": [5.32, 9.75, 7.14], "N60": [4.55, 7.74, 5.32], "N61": [1.57, 7.81, 3.53], "N62": [0.93, 6.51, 9.1], "N63": [2.83, 3.93, 7.79], "N64": [2.39, 3.09, 2.1], "N65": [3.68, 1.76, 9.99], "N66": [10.7, 3.88, 6.39], "N67": [8.13, 2.98, 7.82], "N68": [7.93, 10.48, 7.16], "N69": [1.64, 9.71, 9.27], "N70": [3.88, 7.24, 8.48], "N71": [10.51, 8.65, 0.97], "N72": [5.34, 3.69, 1.46], "N73": [2.52, 7.71, 0.72], "N74": [2.37, 1.4, 7.1], "N75": [3.26, 4.91, 10.36], "N76": [5.11, 0.66, 1.93], "N77": [10.51, 0.79, 7.04], "N78": [9.68, 8.77, 8.57], "N79": [5.3, 2.29, 7.2], "N80": [2.29, 8.91, 6.43], "N81": [6.5, 5.85, 3.45], "N82": [7.02, 9.94, 4.32], "N83": [5.84, 4.86, 5.97], "N84": [10.11, 9.33, 5.25], "N85": [6.37, 5.2, 8.84], "N86": [0.86, 1.57, 4.19], "N87": [4.47, 8.69, 2.73], "N88": [8.46, 3.47, 0.13], "N89": [6.22, 2.47, 4.19], "N90": [2.58, 5.88, 5.79], "N91": [8.96, 5.8, 8.41], "N92": [6.87, 8.1, 9.02], "N93": [9.37, 0.86, 10.11], "N94": [3.4, 3.2, 4.99], "N95": [10.62, 6.93, 6.13], "N96": [10.56, 2.64, 1.69], "N97": [3.75, 0.51, 4.64], "N98": [8.46, 6.46, 0.81], "N99": [8.97, 1.82, 4.99], "N100": [5.36, 6.72, 0.66], "N101": [0.66, 5.66, 1.41], "N102": [6.74, 0.72, 9.64], "N103": [7.73, 1.5, 2.19], "N104": [7.48, 9.09, 1.38], "N105": [2.2, 10.48, 1.74], "N106": [8.65, 4.13, 3.47], "N107": [4.48, 9.54, 10.19], "Ti108": [4.03, 9.53, 5.79]}}, "gap_in_hse06_ev": 3.49, "gap_in_r2scan_ev": 2.74, "levels": [{"charges": "+1/0", "above_valence_edge_in_hse06_ev": 2.66, "below_conduction_edge_in_hse06_ev": 0.83, "above_valence_edge_in_r2scan_ev": 2.35}, {"charges": "0/−1", "above_valence_edge_in_hse06_ev": 3.33, "below_conduction_edge_in_hse06_ev": 0.16, "above_valence_edge_in_r2scan_ev": 2.67, "notes_on_hse06": ["Here a carrier lies mainly on the film's atoms beyond the defect's first neighbours at charge −1, in a trap that the film has anyway or that the defect made."]}], "vertical_levels": [{"from_charge": "+1", "to_charge": "0", "above_valence_edge_in_hse06_ev": 3.48, "below_conduction_edge_in_hse06_ev": 0.01}, {"from_charge": "0", "to_charge": "+1", "above_valence_edge_in_hse06_ev": 1.83, "below_conduction_edge_in_hse06_ev": 1.65}], "states_in_hse06": [{"charge": "+1", "unpaired_electrons": 0, "lowest_of_the_charges_tried_at_fermi_levels": "below 2.66 eV", "formation_energy_in_r2scan_ev": -1.32, "correction_included_in_hse06_ev": 0.3, "bonds_of_the_added_Ti": "N at 1.89, N at 1.91, N at 1.93, N at 1.98 Å", "unpaired_electrons_tried_in_either_method": [0], "starts": {"HSE06": 1, "r²SCAN": 7}, "largest_force_ev_per_angstrom": 0.021}, {"charge": "0", "unpaired_electrons": 1, "carriers": "on or beside the defect", "lowest_of_the_charges_tried_at_fermi_levels": "above 2.66 eV and below 3.33 eV", "formation_energy_in_r2scan_ev": 1.04, "bonds_of_the_added_Ti": "N at 1.94, N at 1.98, N at 2.05, N at 2.12 Å", "atoms_with_most_spin": [{"atom": "Ti108", "spin": 0.89}], "unpaired_electrons_tried_in_either_method": [1], "starts": {"HSE06": 1, "r²SCAN": 8}, "largest_force_ev_per_angstrom": 0.024, "relaxed_positions_of_atoms_that_moved_over_0.15_angstrom": {"N97": [3.7, 0.66, 4.51]}}, {"charge": "−1", "unpaired_electrons": 2, "carriers": "some trapped elsewhere in the film", "lowest_of_the_charges_tried_at_fermi_levels": "above 3.33 eV", "formation_energy_in_r2scan_ev": 3.71, "correction_included_in_hse06_ev": 0.1, "bonds_of_the_added_Ti": "N at 1.93, N at 1.99, N at 2.04, N at 2.15 Å", "shortest_new_or_shortened_unbridged_contacts_between_the_films_cations": ["Al2–Al23 at 2.65 Å"], "atoms_with_most_spin": [{"atom": "Ti108", "spin": 0.9}, {"atom": "Al2", "spin": 0.31, "from_the_added_atom_angstrom": 5.1, "bonds": "N at 1.84, N at 1.91, N at 1.97, N at 2.34, Al at 2.65 Å"}, {"atom": "Al23", "spin": 0.17, "from_the_added_atom_angstrom": 6.4, "bonds": "N at 1.87, N at 1.94, N at 2.04, N at 2.12, Al at 2.65 Å"}], "other_minima": [{"uncorrected_energy_over_this_in_hse06_ev": 0.37, "unpaired_electrons": 0}, {"uncorrected_energy_over_this_in_hse06_ev": 0.56, "unpaired_electrons": 2, "carriers": "on or beside the defect"}, {"uncorrected_energy_over_this_in_hse06_ev": 1.06, "unpaired_electrons": 0, "carriers": "on or beside the defect"}], "unpaired_electrons_tried_in_either_method": [0, 2], "starts": {"HSE06": 4, "r²SCAN": 15}, "largest_force_ev_per_angstrom": 0.038, "relaxed_positions_of_atoms_that_moved_over_0.15_angstrom": {"Al2": [8.06, 9.45, 8.94], "Al23": [7.89, 0.21, 0.75], "N82": [6.87, 10.0, 4.44], "N97": [3.68, 0.65, 4.52], "N104": [7.4, 9.02, 1.55], "Ti108": [4.13, 9.6, 5.69]}}]}